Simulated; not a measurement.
{"formula": "Y4InTe3", "space_group": "Cmmm", "property": "optical response and colour of a metal", "method": {"name": "r²SCAN+rVV10", "program": "dft", "known_error": "In our tests on 21 metals, its reflectance near 633 nm missed the measured one by 4 percentage points in the median, but by 19 to 28 in copper, TiN and AuAl₂, and in an earlier test by 38 in VN."}, "notes": ["The spectrum is that of independent particles, without local fields or spin–orbit coupling. The free electrons' damping isn't calculated, but taken as 0.1 eV. The transitions between bands are smeared by 0.1 eV, and their lifetimes, which would smooth peaks and dips, are left out.", "A reflectance is a flat surface's at normal incidence, and the colour is that of its mirror reflection in daylight. They and ε are means over polarisations. The film is free-standing and has that mean ε, and the sunlight is AM1.5G. The sphere is far smaller than the wavelength, and a value for a range is a mean over photon energy.", "The lowest plasmon is taken as the first energy at which ε₁ rises through zero with an ε₂ under 2, or under 5 if that zero is sharp. The strongest peak of energy loss can lie far higher. Over 8 eV ε₁ often grazes zero, so the plasmon can be many eV wide, and another zero could have counted. Its energy hasn't been tested against measurement."], "values": {"unscreened_plasma_energy_of_free_electrons_eV": 3.41, "least_unscreened_plasma_energy_over_polarisations_eV": 3.27, "polarisation_of_plasmon_and_onset": "none, as they are those of the mean ε", "lowest_plasmon_eV": 15.15, "interband_onset_eV": null, "reflectance_percent": {"450 nm": 30, "550 nm": 35, "633 nm": 37, "650 nm": 37}, "permittivity_at_633_nm": {"ε1": 2.2, "ε2": 9.2}, "interband_ε2": {"0.5 eV": 14, "0.75 eV": 16, "1 eV": 17, "1.25 eV": 14, "1.5 eV": 11, "2 eV": 9.0, "3 eV": 6.4, "5 eV": 7.8}, "colour_CIELAB": {"L*": 65, "a*": 1, "b*": 6, "C*": 6}, "sunlight_absorbed_by_an_opaque_piece_percent": 58, "daylight_through_a_10_nm_film_percent": 46, "width_of_hyperbolic_range_eV": 0.0, "absorption_of_a_small_sphere_in_water_um2_per_um3": {"400 to 700 nm": 20, "700 to 1350 nm": 10}, "mean_interband_ε2_from_800_to_2500_nm": 15}, "structure": {"cell": {"a": 8.8, "b": 12.348, "c": 4.325}, "sites": [["Y", "4g", 0.2607, 0, 0], ["Y", "4j", 0, 0.2583, 0.5], ["In", "2c", 0.5, 0, 0.5], ["Te", "2d", 0, 0, 0.5], ["Te", "4e", 0.25, 0.25, 0]], "relaxed_in": "r²SCAN+rVV10", "starting_structure": "a calculated one from the Alexandria database"}, "ground_state": {"method": "r²SCAN+rVV10", "program": "dft", "energy_above_hull_meV_per_atom": 19, "magnetic_order": "none"}, "notes_on_the_results": {"notes": ["The free electrons' plasma energy is 3.41 eV (3.3 along a, 3.5 along b and 3.5 along c). The mean ε₁ first rises through zero at 0.92 eV, but with an ε₂ of 19 that is too damped to count as a plasmon. The lowest zero that is sharp, or has little loss, is the plasmon at 15.15 eV.", "Up to 8 eV, the mean ε₂ of the transitions between bands has local peaks of 17 at 0.9 eV and 8.4 at 5.2 eV. It is already over 1 at 0.3 eV, the lowest energy that is looked at, so no onset is given. A clear window, in which it stays under 1 just above the plasmon, is looked for only where the plasmon lies under 5 eV.", "At 633 nm, depending on the polarisation, it reflects 38% along a, 37% along b and 35% along c, a contrast of 4 points by the unrounded values.", "The absorption of a small sphere of it in water has no strong, clear peak between 0.5 and 5 eV, but rises to 42 μm² per μm³ by 5 eV. The sphere's plasmon needs ε₁ near −3.5 and a small ε₂.", "From 0.73 eV to 1.52 eV, ε₁ is negative for one polarisation and positive for another, and that is the widest of several such stretches. But to count as hyperbolic it has to be larger in size than ε₂ in both, and no such range is 0.05 eV wide. Within that stretch it comes nearest at 0.87 eV, where ε is −0.66 + 19i along a, 6.3 + 17i along b and −7.0 + 19i along c."]}, "run_times": {"this_property": ["r²SCAN+rVV10 single point with independent-particle optics (8 atoms, 250 k-points, 138 bands, k·p interpolation between the k-points): 96 s on 4 vCPUs (AMD EPYC)."]}}